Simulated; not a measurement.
{"formula": "HoFeSi", "space_group": "P4/nmm", "property": "orbital make-up of the electronic states", "method": {"name": "r²SCAN, with Löwdin's projections of the states", "program": "our DFT code", "known_error": "In our tests on 61 crystals, our DFT code and VASP agreed within 0.05 eV on a centre and 1 point on a share nine times in ten, but another choice of orbitals often changes a share by 10 to 60% of itself, and typically moves a centre by 0.1 eV, or by 0.3 for an early metal's d and 0.7 for a metal's p."}, "notes": ["Our DFT code projects the states on free atoms' orbitals, made orthogonal by Löwdin's method, and our own script averages over energy, so counts and shares are approximate.", "A shell's centre is the mean energy of the middle 80% of its filled states, over all its element's atoms, and its marks are the means around their 10% and 90% points. Its count includes its share of the bonds, so a formally empty shell has one too.", "Energies are from the Fermi level, and states are counted down to −12 eV, or −17 for Ho 5d and Si 3p. A shell may have gaps between its marks, so its centre is a mean and needn't be a level. Weight in a distant band can pull a mark far out, and the centre too.", "Densities of states are of both spins, and are converged to about 5%, except beside narrow peaks and in dips. Those at the Fermi level are averaged over about 0.1 eV, so beside a steep edge they take in its tail.", "The rest of the states lies in shells that aren't named, such as most elements' outer s, or in no orbital, as between the atoms. Most metals' empty p shells aren't projected on, so their neighbours' counts and shares take in part of that weight.", "The d shell of Ho is wide enough to take in part of the neighbours' states, so its weight in the filled states and at the Fermi level can be too high.", "The remaining notes are on the crystal's structure and ground state.", "Ho is calculated as trivalent, with its 4f electrons held in the core, so their moment and levels are left out. Its PAW file is pslibrary's, regenerated with an added f projector that was set by agreement with VASP.", "r²SCAN puts the magnetic metals Cr, Fe and Co too low in energy beside many of their compounds, so one that has been made can seem unstable, most of all where that element is among its competing phases.", "r²SCAN can give a metal moments that are too large, or that the real one lacks, and can choose the wrong order."], "caution": "The crystal's structure or ground state is in some doubt; see the notes after the results.", "values": {"filled_shells": {"Ho 5d": {"electrons_per_atom": 2.2, "centre_eV": -2.24, "lower_mark_eV": -6.7, "upper_mark_eV": -0.3}, "Fe 3d": {"electrons_per_atom": 6.7, "centre_eV": -2.75, "lower_mark_eV": -4.4, "upper_mark_eV": -0.7}, "Si 3p": {"electrons_per_atom": 3.3, "centre_eV": -2.79, "lower_mark_eV": -4.8, "upper_mark_eV": -0.7}}, "states_at_the_fermi_level_per_eV_per_atom": 0.34, "mean_states_per_eV_per_atom_in_ranges_from_the_fermi_level": {"−1.5 to 0 eV": 0.79, "−0.3 to 0 eV": 0.51, "0 to 0.3 eV": 0.48, "0 to 1.5 eV": 0.72}, "shares_at_the_fermi_level_percent": {"Ho 5d": 48, "Fe 3d": 32, "Si 3p": 13, "the rest": 8}, "states_at_the_fermi_level_per_eV_per_atom_of_its_element": {"Ho 5d": 0.48, "Fe 3d": 0.32, "Si 3p": 0.13}}, "structure": {"origin_choice": 2, "cell": {"a": 3.913, "c": 7.06}, "sites": [["Ho", "2c", 0.25, 0.25, 0.334], ["Fe", "2a", 0.75, 0.25, 0], ["Si", "2c", 0.25, 0.25, 0.7822]], "relaxed_in": "r²SCAN", "starting_structure": "a calculated one from the Materials Project"}, "ground_state": {"method": "r²SCAN", "program": "our DFT code", "energy_above_hull_meV_per_atom": 43, "magnetic_order_without_4f_moments": "ferromagnetic"}, "notes_on_the_results": {"notes": ["Within 1.5 eV of the Fermi level the density of states, per eV and atom and averaged over about 0.1 eV, is highest (1.38) at −0.75 eV. It stays above half of that from −0.97 to −0.23 eV. Within 1.5 eV of the Fermi level it is lowest (0.34) at the Fermi level.", "The remaining notes are on the crystal's structure and ground state.", "Learned potentials relaxed some other structures of this formula and put them higher, and DFT didn't calculate them, so one may still be lower."]}, "run_times": {"this_property": ["Our DFT code, r²SCAN single point with density of states, 2 runs (6 atoms, 2,890-point k-mesh for the density of states, spin-polarised): 19 s (405 k-points) and 38 s (1,568 k-points) on 16 vCPUs (AMD EPYC)."]}}